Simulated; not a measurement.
{"formula": "Co3Ni4Rh", "space_group": "C2/m", "property": "magnetocrystalline anisotropy and orbital moments", "method": {"name": "r²SCAN with spin–orbit coupling, in the projected form, by second variation, summed by tetrahedra, without the spins' canting", "program": "dft", "known_error": "On 20 ferromagnetic metals in our tests, given their measured structures and orders, it had the measured easy direction for 16 and the anisotropy constant within a factor of two for 10, but another order can reverse its sign. r²SCAN has no unique form for spins that can tilt. On 60 random magnets with small cells, in the DFT code but with smearing, older PAW data and coarser k-meshes, the spin–orbit part in its multicollinear form, which we trust less, differed from the projected form's by a median of 21%, and had the other sign for 6."}, "notes": ["The anisotropy field is 2K/M, the magnetic hardness is √(K/μ₀M²), and the bound on the energy product is for a coercivity as large as that field.", "The anisotropy is for 0 K, and includes the dipolar energy. We haven't tested the orbital moments against measurements.", "An element's sites are numbered as they come in the structure.", "The remaining notes are on the crystal's structure and ground state.", "r²SCAN puts the magnetic metals Cr, Fe and Co too low in energy beside many of their compounds, so one that has been made can seem unstable, most of all where that element is among its competing phases.", "r²SCAN can give a metal moments that are too large, or that the real one lacks, and can choose the wrong order."], "caution": "The crystal's structure or ground state is in some doubt; see the notes after the results.", "values": {"anisotropy_constant_MJ_per_m3": 1.85, "anisotropy_energy_meV_per_magnetic_atom": 0.15, "easy_axis": "[0.94 0 1]", "hard_axis": "b", "direction_is_clear_of_the_k_point_error": true, "anisotropy_field_T": 3.7, "magnetic_hardness_parameter": 1.23, "bound_on_the_energy_product_kJ_per_m3": 307, "spin_magnetisation_T": 1.24, "orbital_moments_μB": {"spins along [0.94 0 1]": {"Co1": 0.077, "Co2": 0.086, "Ni1": 0.054, "Ni2": 0.055, "Rh": 0.041}, "spins along [−0.01 0 1]": {"Co1": 0.09, "Co2": 0.082, "Ni1": 0.042, "Ni2": 0.048, "Rh": 0.051}}}, "structure": {"cell": {"a": 16.921, "b": 2.519, "c": 4.313, "beta": 104.48}, "sites": [["Co", "2a", 0, 0, 0], ["Co", "4i", 0.2501, 0, 0.2492], ["Ni", "4i", 0.1285, 0, 0.4631], ["Ni", "4i", 0.3729, 0, 0.0324], ["Rh", "2d", 0, 0.5, 0.5]], "relaxed_in": "r²SCAN", "starting_structure": "a calculated one from the Alexandria database"}, "ground_state": {"method": "r²SCAN", "program": "dft", "energy_above_hull_meV_per_atom": 52, "magnetic_order": "ferromagnetic"}, "notes_on_the_results": {"notes": ["Spin–orbit coupling is added to the collinear state by second variation. In r²SCAN the spin moments within atomic spheres are Co1 2.03, Co2 2.02, Ni1 0.82, Ni2 0.85, Rh 0.79 μB. The magnetic atoms are taken to be those of Co1, Co2, Ni1 and Ni2.", "The easiest direction is [0.94 0 1]. Spins along [−0.01 0 1] cost 0.147 meV per magnetic atom more, and along b, the hardest, 0.187. The barrier between the first two is K = 1.85 MJ/m³, to within about 0.05 from the k-points and how they are summed.", "In meV per magnetic atom, the energy along [−0.01 0 1] less that along [0.94 0 1] is made of +0.149 from spin–orbit coupling in second variation with smearing, +0.003 from removing the smearing and −0.005 from the dipolar fields between the atoms (without a sample's shape). Half the change in each element's spin–orbit energy is Co +0.045, Ni +0.092, Rh +0.012. That splits what two elements cause together equally between them, and would add up to the first part if second order were exact.", "Orbital moments are means over a site's atoms, projected on orthogonalised (Löwdin) atomic orbitals, in second variation, and positive where parallel to the atom's spin.", "The dipolar part is summed over the spin density of the run without spin–orbit coupling. It leaves out each atom's field on itself, taking an atom to be all the points that lie nearest to it.", "In its projected form, r²SCAN sees the spin density only along the direction that is being tested, so a tilt of the spins away from that direction has no exchange field. Symmetry lets the spins cant when they lie along some of these directions. The projected form leaves out the energy of that canting, which can exceed the whole anisotropy, and reverse its sign.", "The finest k-mesh has 3,240 points. The directions' energies are summed on it by tetrahedra, which have no smearing but converge more slowly with the k-mesh. The density, the spin and orbital moments and the elements' shares have a Gaussian smearing of 0.1 eV. The PAW data and the cutoff, of 561 eV, are the defaults of the DFT code.", "The remaining notes are on the crystal's structure and ground state.", "The ground state leaves out spin–orbit coupling, which is strong on Rh, and can change or remove the moments, and with them the order and any gap."]}, "run_times": {"this_property": ["r²SCAN single point (8 atoms, 405 k-points, spin-polarised): 64 s on 4 vCPUs (Intel Xeon).", "NumPy and SciPy, dipolar sum over the spin density: 6 s on 4 vCPUs (Intel Xeon).", "r²SCAN single point with force-theorem magnetic anisotropy, continued from the converged state (8 atoms, 405 k-points, 3,240-point k-mesh for the non-self-consistent bands, spin-polarised): 13 min on 4 vCPUs (Intel Xeon).", "Together these used 57 vCPU-minutes."]}}